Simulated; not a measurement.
{"formula": "K4EuP2S8", "space_group": "Ibam", "property": "orbital make-up of the electronic states", "method": {"name": "r²SCAN+rVV10, with Löwdin's projections of the states", "program": "our DFT code", "known_error": "In our tests on 61 crystals, our DFT code and VASP agreed within 0.05 eV on a centre and 1 point on a share nine times in ten, but another choice of orbitals often changes a share by 10 to 60% of itself, and typically moves a centre by 0.1 eV, or by 0.3 for an early metal's d and 0.7 for a metal's p."}, "notes": ["Our DFT code projects the states on free atoms' orbitals, made orthogonal by Löwdin's method, and our own script averages over energy, so counts and shares are approximate.", "A shell's centre is the mean energy of the middle 80% of its filled states, over all its element's atoms, and its marks are the means around their 10% and 90% points. Its count includes its share of the bonds, so a formally empty shell has one too.", "Energies are from the valence-band top, and states are counted down to −12 eV, or −17 for K 3p, Eu 5d, P 3p and S 3p. A shell may have gaps between its marks, so its centre is a mean and needn't be a level. Weight in a distant band can pull a mark far out, and the centre too.", "The shares of the highest filled and the lowest empty state are means over any states that are degenerate with them. Those within 0.3 eV can differ, since a flatter band nearby can outweigh that state.", "The d shell of Eu is wide enough to take in part of the neighbours' states, so its weight in the filled states can be too high.", "These states are calculated without spin–orbit coupling, which would split Eu 4f.", "The remaining notes are on the crystal's structure and ground state.", "r²SCAN can make the volume of a compound of divalent Eu 5% too small.", "r²SCAN puts europium's filled 4f states too high, so the real gap may be much wider than r²SCAN's.", "r²SCAN+rVV10 can choose the wrong magnetic order, or give one to a crystal that really has none."], "caution": "Some of these results are doubtful; see the notes after them.", "values": {"filled_shells": {"K 3p": {"electrons_per_atom": 6.0, "centre_eV": -15.48, "lower_mark_eV": -15.7, "upper_mark_eV": -15.1}, "Eu 5d": {"electrons_per_atom": 1.3, "centre_eV": null, "lower_mark_eV": null, "upper_mark_eV": -2.9}, "Eu 4f": {"electrons_per_atom": 7.0, "centre_eV": -0.09, "lower_mark_eV": -0.1, "upper_mark_eV": 0.0}, "P 3p": {"electrons_per_atom": 2.8, "centre_eV": null, "lower_mark_eV": null, "upper_mark_eV": -6.7}, "S 3p": {"electrons_per_atom": 4.7, "centre_eV": -4.28, "lower_mark_eV": -7.4, "upper_mark_eV": -2.8}}, "shares_within_0.3_eV_of_the_valence_band_top_percent": {"Eu 4f": 98, "S 3p": 1, "the rest": 1}, "shares_within_0.3_eV_of_the_conduction_band_bottom_percent": {"S 3p": 38, "Eu 5d": 14, "P 3p": 3, "Eu 4f": 1, "the rest": 43}, "shares_of_the_highest_filled_state_percent": {"Eu 4f": 96, "S 3p": 3, "Eu 5d": 1}, "shares_of_the_lowest_empty_state_percent": {"S 3p": 39, "Eu 5d": 10, "Eu 4f": 3, "P 3p": 2, "the rest": 47}, "other_spins_edge_below_the_valence_band_top_eV": 2.48, "other_spins_edge_above_the_conduction_band_bottom_eV": 0.02, "top_and_bottom_have_opposite_spins": false}, "structure": {"cell": {"a": 8.722, "b": 17.993, "c": 9.676}, "sites": [["K", "8g", 0, 0.2425, 0.25], ["K", "8j", 0.122, 0.4175, 0], ["Eu", "4a", 0, 0, 0.25], ["P", "8j", 0.2042, 0.1292, 0], ["S", "8j", 0.0267, 0.8949, 0], ["S", "8j", 0.2457, 0.2403, 0], ["S", "16k", 0.2026, 0.4195, 0.3289]], "relaxed_in": "r²SCAN+rVV10", "starting_structure": "a measured one from the Crystallography Open Database"}, "ground_state": {"method": "r²SCAN+rVV10", "program": "our DFT code", "energy_above_hull_meV_per_atom": 0, "magnetic_order": "ferromagnetic", "kind_of_order_is_decided_in_this_method": false}, "notes_on_the_results": {"notes": ["Part of Eu 5d lies far down, among the s bands, which pull its lower mark down to −14.7 eV, and can pull its centre too, which comes out at −5.74 eV, so neither is given as a value.", "Part of P 3p lies far down, among the s bands, which pull its lower mark down to −14.9 eV, and can pull its centre too, which comes out at −9.78 eV, so neither is given as a value.", "The highest energy at which K 3p holds most of the states is −15.20 eV, and the next band begins 0.35 eV above that.", "The rest of the states lies in shells that aren't named, such as most elements' outer s, or in no orbital, as between the atoms. At the conduction-band bottom it is so large that the named shells are a poor description. Most metals' empty p shells aren't projected on, so their neighbours' counts and shares take in part of that weight.", "The remaining notes are on the crystal's structure and ground state.", "The magnetic order is undecided, since the lowest states are too close to rank with confidence."]}, "run_times": {"this_property": ["Our DFT code, r²SCAN+rVV10 single point with density of states (30 atoms, 4×4×4 k-mesh, 7×7×7 k-mesh for the density of states, spin-polarised): 2.9 min on 16 vCPUs (AMD EPYC)."]}}